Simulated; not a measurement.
{"formula": "FeAl2B2", "space_group": "P4/mbm", "property": "Bader charges", "method": {"name": "r²SCAN, with Bader's analysis of the density", "program": "our DFT code", "known_error": "In our tests on over 100 crystals, our DFT code's and VASP's mean charges of an element differed by 0.01 e in the median, and by about 0.3 e at most, in perchlorates, where our DFT code's match a calculation with all the electrons."}, "notes": ["A Bader charge is not an oxidation state: in a salt it's usually smaller, and in an alloy it also counts how the atoms share the space.", "Our own script averages the atoms' charges, and gives any maximum of the density on a bond between two like atoms of a non-metal or metalloid to those atoms.", "Electrons between the atoms, as in an electride, count as an atom's unless the density has a maximum there.", "The remaining notes are on the crystal's structure and ground state.", "r²SCAN puts the magnetic metals Cr, Fe and Co too low in energy beside many of their compounds, so one that has been made can seem unstable, most of all where that element is among its competing phases.", "r²SCAN can give a metal moments that are too large, or that the real one lacks, and can choose the wrong order."], "caution": "The crystal's structure or ground state is in some doubt; see the notes after the results.", "structure": {"cell": {"a": 5.497, "c": 3.153}, "sites": [["Fe", "2a", 0, 0, 0], ["Al", "4h", 0.1855, 0.6855, 0.5], ["B", "4g", 0.3906, 0.8906, 0]], "relaxed_in": "r²SCAN", "starting_structure": "a calculated one from the Alexandria database"}, "values": {"mean_charges_e": {"Fe": -0.74, "Al": 2.27, "B": -1.9}, "mean_basin_volumes_Å3": {"Fe": 13.5, "Al": 4.2, "B": 12.9}}, "ground_state": {"method": "r²SCAN", "program": "our DFT code", "energy_above_hull_meV_per_atom": 66, "magnetic_order": "antiferromagnetic", "kind_of_order_is_decided_in_this_method": false}, "notes_on_the_results": {"notes": ["The remaining notes are on the crystal's structure and ground state.", "The magnetic order is undecided, since the lowest states are too close to rank with confidence."]}, "run_times": {"this_property": ["Our DFT code, r²SCAN single point with Bader charges (10 atoms, 900 k-points, spin-polarised): 22 s on 16 vCPUs (AMD EPYC)."]}}